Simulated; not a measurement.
{"formula": "CsAgNpBr5", "space_group": "C2/c", "property": "Mössbauer parameters", "of": {"nucleus": "237Np"}, "method": {"name": "r²SCAN", "program": "dft", "known_error": "In our tests its isomer shifts missed 6 measured ones by 6 mm/s on average, of a range of 92."}, "notes": ["The parameters are for atoms at rest. They are calculated with harder PAW data than usual. Velocities are for the γ ray of 59.54 keV. They are calculated without the U, on the structure and in the magnetic order that r²SCAN+U gave. The coupling is eQVzz, for the ground level's tabulated quadrupole moment Q of +3886 mb (Stone, IAEA, INDC(NDS)-0833, 2021).", "The isomer shift is against NpAl₂, from the density at the nucleus by a straight line that is fitted to the measured shifts of 6 sites. So few sites, of which only one is in a metal, make the known error itself unsure. The one of Np(VI) was missed by 16 mm/s when it was left out of the fit. We haven't compared this nucleus's calculated couplings with measured ones.", "Spin–orbit coupling is left out, which can move the gradients at and beside Np. In our tests it moved some heavy elements' by next to nothing, and Bi's in Bi₂Se₃ by over half.", "The gradients are those of the magnetic state, whose order, uneven filling of the orbitals or slight distortion can give a site a gradient or an asymmetry that the structure's symmetry forbids.", "The remaining notes are on the crystal's structure and ground state.", "The ground state's moments on neptunium are the spins alone, without the orbital moments that spin–orbit coupling brings. The real moments on neptunium, and their order, may be quite different, or they may vanish.", "With spin–orbit coupling a gap in r²SCAN+U is usually too narrow, so it needn't be nearer the real one than the gap without.", "r²SCAN+U can choose the wrong magnetic order, or give one to a crystal that really has none."], "caution": "The crystal's structure or ground state is in some doubt; see the notes after the results.", "values": {"sites": {"Np": {"isomer_shift_mm_per_s": 29, "quadrupole_coupling_mm_per_s": null}}}, "structure": {"cell": {"a": 9.515, "b": 13.143, "c": 10.857, "beta": 109.79}, "sites": [["Cs", "4e", 0, 0.3548, 0.25], ["Ag", "4e", 0, 0.6879, 0.25], ["Np", "4a", 0, 0, 0], ["Br", "4e", 0, 0.0798, 0.25], ["Br", "8f", 0.1087, 0.2017, 0.5938], ["Br", "8f", 0.1957, 0.4276, 0.9424]], "relaxed_in": "r²SCAN+U (U = 1 eV on Np)", "starting_structure": "a calculated one from the Alexandria database"}, "ground_state": {"method": "r²SCAN+U", "program": "dft", "energy_above_hull_meV_per_atom": 39, "magnetic_order": "antiferromagnetic"}, "notes_on_the_results": {"notes": ["At Np the calculation gives a quadrupole coupling eQVzz of +23.67 mm/s, from Vzz = +12.1 at 69° to its shortest bond (to Br) and η = 0.85, with Vzz in 10²¹ V/m².", "No quadrupole coupling is given as a value, since the f shell may be partly filled, and this calculation can't be relied on for which of its orbitals are filled.", "No hyperfine field is given, since at Np it usually comes mostly from the 5f electrons' orbital moment, which needs spin–orbit coupling.", "The remaining notes are on the crystal's structure and ground state.", "The electrons with a U may settle in several states, and this is the lowest that a search found in this cell."]}, "run_times": {"this_property": ["r²SCAN single point, 2 runs (16 atoms, spin-polarised): 28 s (18 k-points) and 50 s (63 k-points) on 16 vCPUs (Intel Xeon).", "r²SCAN single point with electric field gradients (16 atoms, 63 k-points, spin-polarised, 800 eV cutoff): 4.6 min on 16 vCPUs (Intel Xeon).", "Together these used 95 vCPU-minutes."]}}